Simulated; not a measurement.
{"formula": "LiGa(NH2)4", "space_group": "P2_1/c", "property": "Bader charges", "method": {"name": "r²SCAN+rVV10, with Bader's analysis of the density", "program": "our DFT code", "known_error": "In our tests on over 100 crystals, our DFT code's and VASP's mean charges of an element differed by 0.01 e in the median, and by about 0.3 e at most, in perchlorates, where our DFT code's match a calculation with all the electrons."}, "notes": ["A Bader charge is not an oxidation state: in a salt it's usually smaller, and in an alloy it also counts how the atoms share the space.", "Our own script averages the atoms' charges, and gives any maximum of the density on a bond between two like atoms of a non-metal or metalloid to those atoms.", "The remaining notes are on the crystal's structure and ground state.", "The gap in r²SCAN+rVV10 is typically 20 to 30% too narrow, by our tests."], "structure": {"cell": {"a": 5.716, "b": 12.02, "c": 8.6, "beta": 128.2}, "sites": [["Li", "4e", 0.139, 0.1776, 0.0047], ["Ga", "4e", 0.3417, 0.6612, 0.9752], ["N", "4e", 0.0096, 0.5845, 0.744], ["N", "4e", 0.1815, 0.6941, 0.453], ["N", "4e", 0.3352, 0.1671, 0.5393], ["N", "4e", 0.4967, 0.6043, 0.2314], ["H", "4e", 0.0277, 0.6792, 0.305], ["H", "4e", 0.0682, 0.5116, 0.7163], ["H", "4e", 0.1454, 0.0629, 0.739], ["H", "4e", 0.2146, 0.0954, 0.4885], ["H", "4e", 0.3351, 0.6325, 0.5041], ["H", "4e", 0.3411, 0.6179, 0.2515], ["H", "4e", 0.4787, 0.0203, 0.2632], ["H", "4e", 0.428, 0.1707, 0.6854]], "relaxed_in": "r²SCAN+rVV10", "starting_structure": "a calculated one from the Materials Project"}, "values": {"mean_charges_e": {"Li": 0.89, "Ga": 1.7, "N": -1.35, "H": 0.35}, "mean_basin_volumes_Å3": {"Li": 3.3, "Ga": 10.1, "N": 17.5, "H": 4.1}}, "ground_state": {"method": "r²SCAN+rVV10", "program": "our DFT code", "energy_above_hull_meV_per_atom": 0, "magnetic_order": "none"}, "run_times": {"this_property": ["Our DFT code, r²SCAN+rVV10 single point with Bader charges (56 atoms, 80 k-points): 25 s on 16 vCPUs (AMD EPYC)."]}}